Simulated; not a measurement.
{"material": "amorphous SiO₂/largely crystalline HfO₂ with an oxide layer of 50% B and 50% Sr", "family": "dipole layers between amorphous silica and largely crystalline hafnia", "design": {"dopant": "B", "codopant": "Sr", "share": 50}, "added_cations_1e14_per_cm2": {"B": 3.63, "Sr": 3.63}, "method": "Learned potentials made this structure. NEP89 quenched the two films, and PET-MAD relaxed them, and then, with every mass set to 25 u, melted the middle of the stack at 5000 K, held it at 3200 K for 4.5 ps, cooled it to 1400 K in 9 ps and then to 100 K, and relaxed it. r²SCAN at 500 eV (PAW, Γ point, dipole correction) then relaxed it for up to 12 steps, towards 0.12 eV/Å. Atoms tagged 0 stayed where the potentials put them, and those tagged 2 moved as one body. The undoped stacks' and crystalline oxides' values were calculated beforehand in the DFT code, with the same PAW files. A threshold shift is the vacuum step of a blank, which is the same stack with a layer of HfO₂, less this stack's.", "check_against_measurements": "This method missed its check: for six elements, differences between mean shifts were 0.32 V off, where 0.25 was allowed and predicting no change gives 0.44. That supports a large change's direction, and not its size. The other quantities are unchecked. No measured shift was compared for B. Measured with Sr alone, in other stacks: the most negative of five caps of unknown dose (Kirsch et al., Applied Physics Letters, 2008), whose shifts were 0.25 to 0.6 V in size (Sivasubramani et al., VLSI Symposium 2007).", "limits": "There is no silicon channel, gate metal or fixed charge, and the layer was put at the interface by hand. The potentials have no explicit long-range electrostatics. PET-MAD's energies favour large dipoles more than r²SCAN's do, so it probably exaggerates differences between layers. The slab's free faces can set its gap. The melt's height is fixed by an assumed volume for each oxide, which the added thickness mostly repeats.", "note": "This is one small glass. Its step scatters from glass to glass by 0.6 to 1.2 V, depending on the layer, so only the mean of many is a prediction. A state's shares are as the DFT code divides it among the atoms, and another division would give other shares.", "zero_of_the_shifts": "The blank only adds HfO₂ to HfO₂, which should shift nothing, yet its vacuum step lies 0.26 ± 0.05 V from that of the stack with no layer, for an unknown cause. So the zero of these shifts is unsure by about that much, and those from the blank were mostly more negative than the measured ones.", "threshold_shift_of_all_cells_V": {"mean": -0.779, "standard_error": 0.09, "cells": 127, "mean_from_the_stack_with_no_layer": -0.516}, "r2SCAN": {"vacuum_step_hafnia_less_silica_eV": -1.49, "slab_gap_eV": 4.193, "highest_filled_state_shares": {"Si": 0.0, "O": 0.94, "Hf": 0.05, "Sr": 0.01, "B": 0.0}, "lowest_empty_state_shares": {"Si": 0.0, "O": 0.45, "Hf": 0.55, "Sr": 0.0, "B": 0.0}, "threshold_shift_V": 0.017, "largest_force_left_eV_per_angstrom": 0.089, "dopants": {"B": {"effective_coordination_number": 3.2, "oxygen_bond_angstrom": 1.395, "share_of_its_oxygens_on_Si": 0.55, "share_of_its_oxygens_on_Hf": 0.18}, "Sr": {"effective_coordination_number": 5.48, "oxygen_bond_angstrom": 2.541, "share_of_its_oxygens_on_Si": 0.39, "share_of_its_oxygens_on_Hf": 0.56}}, "Si_O_Si_bridges": 43, "oxygens_on_one_Si": 10, "O_O_bonds": 0}, "structure_from_the_learned_potentials": {"cell_angstrom": [10.5, 10.5, 29.0], "elements": "Si Si O O O O O Si O O Si O O O Si O O O Si O O Si Si O O O O Si O O O O Si O Si O Si O Si O O O O O Si O Si Si Si O O Si Si O O O O O O Si O O O O O Si O Si Si O Si O O O O Hf O Hf Hf Hf O O O O O O Hf Hf Hf O O O Hf Hf Hf O O O O O Hf O O O O Hf Hf O O Hf O Hf O O O Hf Hf O O O Hf Hf O O Hf O Hf Hf O Hf O Hf O O O O O O O O O O O O Sr O Sr O O Sr O B B O O B O B O Sr O O", "tags": "000111010100000011001001000110110001111011011111100000000101101100010110222122122112112112122112112122221111222212121212121111222122111111112222111111111111111111", "positions_angstrom": [[7.484, 8.54, 6.307], [7.099, 0.85, 6.295], [1.597, 6.34, 5.964], [5.458, 0.477, 11.949], [5.467, 4.748, 12.219], [7.232, 2.316, 11.314], [4.735, 9.194, 8.973], [1.922, 9.224, 11.717], [6.748, 2.186, 5.429], [8.251, 10.433, 11.601], [2.865, 2.581, 6.432], [6.34, 3.605, 7.54], [8.898, 7.745, 6.354], [1.711, 3.65, 5.995], [1.023, 4.974, 6.606], [5.766, 0.5, 7.195], [2.948, 5.245, 12.331], [8.105, 4.342, 12.132], [5.43, 6.338, 6.07], [4.28, 2.982, 5.792], [6.093, 5.548, 15.665], [6.027, 9.98, 8.446], [9.657, 0.68, 8.126], [9.643, 2.57, 11.55], [5.428, 6.012, 7.686], [2.886, 7.628, 7.921], [1.308, 4.886, 8.208], [4.016, 4.131, 11.843], [1.186, 6.301, 10.675], [9.919, 5.189, 6.414], [6.671, 0.316, 9.638], [8.27, 2.368, 13.507], [6.574, 5.019, 8.322], [10.076, 2.051, 8.92], [5.82, 3.424, 5.999], [1.492, 2.904, 10.311], [6.882, 0.774, 11.158], [3.837, 2.59, 12.488], [1.617, 6.218, 12.286], [6.456, 7.503, 5.641], [3.572, 1.298, 10.242], [9.94, 4.573, 9.848], [7.07, 8.876, 7.855], [7.39, 9.446, 15.885], [6.878, 5.154, 11.505], [6.59, 4.961, 9.921], [6.852, 4.203, 16.172], [3.934, 1.08, 11.813], [9.393, 9.539, 10.777], [3.097, 2.569, 8.031], [2.08, 8.963, 5.835], [1.762, 10.338, 6.666], [2.645, 7.499, 6.317], [8.332, 1.097, 7.315], [2.472, 10.2, 8.109], [7.482, 9.965, 5.495], [10.321, 6.966, 8.365], [2.505, 8.794, 10.294], [4.007, 6.961, 5.627], [0.46, 5.747, 9.334], [2.83, 10.45, 12.366], [2.395, 1.121, 5.911], [9.535, 10.033, 9.259], [3.864, 3.9, 10.229], [0.201, 0.15, 6.995], [9.241, 6.435, 7.244], [7.943, 5.784, 7.935], [10.367, 3.025, 10.181], [3.154, 8.936, 8.843], [0.337, 9.732, 11.597], [2.952, 2.688, 9.626], [5.884, 4.93, 5.343], [5.603, 4.078, 21.641], [5.605, 7.579, 21.634], [8.131, 0.585, 21.835], [8.707, 8.822, 17.36], [8.128, 7.583, 21.832], [4.347, 0.578, 23.218], [2.9, 0.615, 19.421], [9.596, 4.081, 23.23], [2.877, 7.576, 21.825], [1.322, 7.495, 17.787], [1.864, 9.391, 20.058], [0.356, 0.592, 21.637], [3.07, 6.038, 16.238], [6.558, 5.835, 19.85], [4.348, 4.077, 23.224], [6.042, 0.575, 18.797], [0.227, 0.857, 17.176], [5.636, 2.331, 23.598], [10.219, 9.633, 16.232], [0.352, 4.079, 21.647], [9.597, 7.582, 23.219], [8.092, 5.875, 18.133], [0.386, 3.848, 19.451], [3.197, 2.324, 23.653], [2.106, 0.565, 17.637], [4.598, 8.227, 15.397], [0.388, 9.333, 23.581], [4.054, 7.17, 18.498], [1.765, 9.329, 22.114], [0.354, 7.578, 21.636], [2.881, 0.582, 21.828], [3.198, 9.327, 23.639], [9.102, 7.432, 18.976], [8.921, 0.708, 19.77], [5.439, 3.844, 19.488], [8.743, 7.059, 16.481], [8.447, 5.837, 23.652], [9.6, 0.583, 23.222], [5.607, 0.589, 21.639], [1.761, 2.329, 22.127], [8.042, 0.369, 18.036], [5.636, 9.33, 23.586], [3.799, 4.62, 19.033], [7.013, 5.831, 22.123], [2.429, 5.772, 18.114], [8.128, 4.082, 21.844], [5.817, 0.559, 16.785], [3.198, 5.832, 23.65], [5.577, 7.884, 19.527], [7.015, 9.333, 22.122], [1.111, 4.309, 17.673], [10.034, 2.03, 18.823], [4.863, 6.846, 16.605], [7.166, 2.047, 19.962], [4.345, 7.576, 23.213], [1.76, 5.826, 22.126], [8.449, 9.332, 23.65], [0.498, 7.916, 19.495], [0.387, 5.834, 23.598], [7.012, 2.333, 22.129], [4.558, 9.755, 19.218], [1.339, 5.869, 19.951], [7.028, 9.482, 19.984], [4.582, 1.936, 19.213], [8.403, 4.509, 16.449], [6.584, 7.574, 17.828], [1.983, 7.873, 12.657], [1.831, 2.283, 20.051], [8.449, 2.331, 23.657], [5.636, 5.83, 23.59], [0.388, 2.328, 23.6], [2.877, 4.078, 21.841], [7.125, 7.434, 14.525], [6.332, 4.019, 17.714], [9.395, 0.112, 13.96], [6.564, 3.058, 15.095], [0.04, 1.84, 15.568], [10.495, 4.261, 15.215], [10.044, 9.738, 18.927], [8.323, 7.616, 11.958], [6.661, 0.109, 15.842], [9.16, 4.688, 19.241], [0.63, 5.745, 13.414], [7.251, 2.13, 14.385], [8.858, 8.005, 10.737], [8.316, 2.931, 12.081], [7.005, 0.801, 14.648], [2.059, 8.191, 15.5], [7.24, 6.706, 11.959], [8.729, 8.227, 13.075]]}, "structure_after_r2SCAN": {"cell_angstrom": [10.5, 10.5, 29.0], "elements": "Si Si O O O O O Si O O Si O O O Si O O O Si O O Si Si O O O O Si O O O O Si O Si O Si O Si O O O O O Si O Si Si Si O O Si Si O O O O O O Si O O O O O Si O Si Si O Si O O O O Hf O Hf Hf Hf O O O O O O Hf Hf Hf O O O Hf Hf Hf O O O O O Hf O O O O Hf Hf O O Hf O Hf O O O Hf Hf O O O Hf Hf O O Hf O Hf Hf O Hf O Hf O O O O O O O O O O O O Sr O Sr O O Sr O B B O O B O B O Sr O O", "tags": "000111010100000011001001000110110001111011011111100000000101101100010110222122122112112112122112112122221111222212121212121111222122111111112222111111111111111111", "positions_angstrom": [[7.484, 8.54, 6.307], [7.099, 0.85, 6.295], [1.597, 6.34, 5.964], [5.456, 0.437, 11.94], [5.472, 4.725, 12.194], [7.265, 2.246, 11.299], [4.735, 9.194, 8.973], [1.922, 9.206, 11.699], [6.748, 2.186, 5.429], [8.224, 10.319, 11.571], [2.865, 2.581, 6.432], [6.34, 3.605, 7.54], [8.898, 7.745, 6.354], [1.711, 3.65, 5.995], [1.023, 4.974, 6.606], [5.766, 0.5, 7.195], [2.954, 5.21, 12.303], [8.087, 4.25, 12.192], [5.43, 6.338, 6.07], [4.28, 2.982, 5.792], [5.932, 5.218, 15.265], [6.027, 9.98, 8.446], [9.657, 0.68, 8.126], [9.672, 2.544, 11.567], [5.428, 6.012, 7.686], [2.886, 7.628, 7.921], [1.308, 4.886, 8.208], [4.026, 4.098, 11.826], [1.158, 6.254, 10.682], [9.919, 5.189, 6.414], [6.672, 0.322, 9.622], [8.27, 2.192, 13.485], [6.574, 5.019, 8.322], [10.076, 2.051, 8.92], [5.82, 3.424, 5.999], [1.503, 2.891, 10.313], [6.881, 0.713, 11.149], [3.839, 2.563, 12.47], [1.635, 6.184, 12.264], [6.456, 7.503, 5.641], [3.585, 1.28, 10.227], [9.928, 4.549, 9.846], [7.07, 8.876, 7.855], [7.18, 9.042, 15.71], [6.896, 5.051, 11.473], [6.618, 4.832, 9.901], [6.632, 3.886, 15.854], [3.934, 1.055, 11.798], [9.398, 9.483, 10.735], [3.097, 2.569, 8.031], [2.08, 8.963, 5.835], [1.762, 10.338, 6.666], [2.645, 7.499, 6.317], [8.332, 1.097, 7.315], [2.472, 10.2, 8.109], [7.482, 9.965, 5.495], [10.321, 6.966, 8.365], [2.497, 8.769, 10.28], [4.007, 6.961, 5.627], [0.44, 5.728, 9.326], [2.822, 10.434, 12.33], [2.395, 1.121, 5.911], [9.533, 10.02, 9.239], [3.878, 3.88, 10.214], [0.201, 0.15, 6.995], [9.241, 6.435, 7.244], [7.943, 5.784, 7.935], [10.378, 3.006, 10.187], [3.154, 8.936, 8.843], [0.33, 9.691, 11.577], [2.961, 2.671, 9.623], [5.884, 4.93, 5.343], [5.406, 3.581, 21.393], [5.408, 7.082, 21.387], [7.934, 0.088, 21.588], [8.548, 8.38, 17.128], [7.931, 7.086, 21.584], [4.15, 0.081, 22.971], [2.76, 0.132, 19.222], [9.399, 3.584, 22.983], [2.68, 7.078, 21.578], [1.128, 6.931, 17.549], [1.692, 8.889, 19.808], [0.159, 0.094, 21.389], [2.932, 5.442, 16.033], [6.404, 5.36, 19.633], [4.151, 3.579, 22.976], [5.871, 0.105, 18.561], [0.123, 0.405, 17.015], [5.44, 1.833, 23.35], [10.074, 9.216, 16.029], [0.155, 3.582, 21.4], [9.4, 7.085, 22.972], [7.908, 5.42, 17.855], [0.193, 3.362, 19.21], [3.0, 1.827, 23.405], [1.988, 0.118, 17.449], [4.295, 7.773, 15.158], [0.191, 8.836, 23.334], [3.878, 6.674, 18.256], [1.568, 8.832, 21.866], [0.157, 7.08, 21.389], [2.684, 0.084, 21.58], [3.001, 8.829, 23.392], [8.928, 6.968, 18.715], [8.751, 0.195, 19.56], [5.299, 3.397, 19.237], [8.571, 6.636, 16.208], [8.25, 5.34, 23.404], [9.403, 0.085, 22.974], [5.41, 0.092, 21.391], [1.564, 1.832, 21.879], [7.865, -0.129, 17.83], [5.439, 8.832, 23.338], [3.622, 4.128, 18.923], [6.816, 5.334, 21.876], [2.297, 5.248, 17.908], [7.931, 3.585, 21.596], [5.675, 0.235, 16.55], [3.001, 5.334, 23.402], [5.404, 7.384, 19.27], [6.818, 8.836, 21.875], [0.961, 3.798, 17.451], [9.844, 1.54, 18.621], [4.656, 6.394, 16.322], [6.996, 1.572, 19.719], [4.148, 7.079, 22.966], [1.563, 5.329, 21.878], [8.252, 8.835, 23.402], [0.327, 7.404, 19.248], [0.19, 5.336, 23.35], [6.816, 1.835, 21.881], [4.403, 9.272, 18.961], [1.155, 5.367, 19.722], [6.857, 8.987, 19.747], [4.436, 1.48, 18.974], [8.2, 4.077, 16.147], [6.389, 7.073, 17.566], [1.983, 7.837, 12.6], [1.651, 1.787, 19.813], [8.252, 1.834, 23.41], [5.439, 5.333, 23.343], [0.192, 1.831, 23.353], [2.68, 3.58, 21.594], [6.944, 7.162, 14.267], [6.086, 3.826, 17.409], [9.419, -0.151, 13.86], [6.308, 2.685, 14.844], [-0.028, 1.445, 15.439], [10.369, 3.855, 15.024], [9.887, 9.258, 18.698], [8.381, 7.498, 11.87], [6.574, -0.231, 15.671], [8.979, 4.2, 18.928], [0.714, 5.773, 13.486], [7.202, 1.843, 14.275], [8.92, 7.938, 10.667], [8.326, 2.835, 12.102], [7.099, 0.503, 14.565], [1.675, 7.512, 15.218], [7.28, 6.614, 11.802], [8.763, 8.03, 13.024]]}, "run_times": ["melt and quench of 2 cells with the learned potential PET-MAD, 64 runs (162 atoms): 2,868 to 6,389 s each on 4 vCPUs (AMD EPYC).", "r²SCAN relaxation, 128 runs (162 atoms): 114 to 1,656 s each on 16 vCPUs (AMD EPYC, Intel Xeon).", "HSE06 single point, 4 runs (162 atoms): 556 to 766 s each on 16 vCPUs (AMD EPYC, Intel Xeon)."]}